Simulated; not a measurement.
{"formula": "BaCuGaF6", "space_group": "C2", "property": "Seebeck coefficient against doping and temperature", "of": {"carriers": "holes"}, "method": {"name": "Boltzmann equation at a constant relaxation time, on HSE06's bands with spin–orbit coupling, as our own script fitted them to its levels and r²SCAN's", "program": "The DFT code and BoltzTraP2 26.3.1", "known_error": "In our only tests with gaps over 1 eV in r²SCAN, on three oxides and TiCoSb, whose gaps reach 2.2 eV, it fell short of all 14 measured coefficients, typically by a third."}, "notes": ["BoltzTraP2 interpolated the bands from 176 k-points that symmetry leaves distinct, and misses further points near the edges by about 1 meV.", "Each mass is that of one parabolic band with as many holes and the same conductivity or Seebeck coefficient.", "While one sign of carrier conducts, the coefficient depends on how the relaxation time changes with energy, and not on its length. The second set of values has scattering in proportion to the density of states, which in doped crystals missed measurements by more, nearly always falling short, and sometimes had the wrong sign.", "Doping only moves the Fermi level in the static crystal's bands, which is crude at 10²¹ per cm³. Phonon drag and polarons are left out, and whether the crystal can be so doped or so heated isn't calculated.", "The remaining notes are on the crystal's structure and ground state.", "r²SCAN puts Cu's and Ag's filled d levels too high, so such a compound's gap is typically 1 to 2 eV too narrow, and can close."], "caution": "Some of these results are doubtful; see the notes after them.", "structure": {"cell": {"a": 5.566, "b": 9.66, "c": 5.245, "beta": 92.63}, "sites": [["Ba", "2a", 0, 0, 0], ["Cu", "2b", 0, 0.3341, 0.5], ["Ga", "2b", 0, 0.678, 0.5], ["F", "4c", 0.1785, 0.543, 0.3359], ["F", "4c", 0.1846, 0.821, 0.3366], ["F", "4c", 0.2258, 0.693, 0.7764]], "relaxed_in": "r²SCAN", "starting_structure": "a calculated one from the Alexandria database"}, "values": {"net_doping_per_cm3": [1e+18, 1e+19, 1e+20, 1e+21], "seebeck_coefficient_microvolt_per_K": {"300 K": [781, 583, 384, 183], "600 K": [806, 607, 408, 205], "900 K": [813, 615, 416, 212]}, "seebeck_coefficient_with_scattering_by_density_of_states_microvolt_per_K": {"300 K": [758, 559, 361, 160], "600 K": [792, 594, 395, 192], "900 K": [805, 606, 407, 204]}, "seebeck_coefficient_by_axis_microvolt_per_K": {"best conducting": {"300 K": [783, 584, 386, 185], "600 K": [807, 608, 410, 206], "900 K": [814, 615, 416, 213]}, "second": {"300 K": [777, 578, 380, 178], "600 K": [802, 603, 404, 201], "900 K": [810, 611, 412, 209]}, "third": {"300 K": [874, 675, 477, 278], "600 K": [860, 662, 463, 258], "900 K": [849, 650, 451, 247]}}, "conductivity_over_relaxation_time_1e18_per_ohm_m_s": {"300 K": [0.0016, 0.016, 0.16, 1.4], "600 K": [0.00086, 0.0086, 0.085, 0.78], "900 K": [0.00057, 0.0057, 0.057, 0.52]}, "conductivity_over_relaxation_time_by_axis_1e18_per_ohm_m_s": {"best conducting": {"300 K": [0.0025, 0.025, 0.25, 2.3], "600 K": [0.0014, 0.014, 0.14, 1.3], "900 K": [0.00093, 0.0093, 0.092, 0.85]}, "second": {"300 K": [0.0021, 0.021, 0.21, 1.9], "600 K": [0.0011, 0.011, 0.11, 1.0], "900 K": [0.00073, 0.0073, 0.073, 0.67]}, "third": {"300 K": [6.2e-05, 0.00062, 0.0062, 0.066], "600 K": [6.2e-05, 0.00062, 0.0062, 0.061], "900 K": [5e-05, 0.0005, 0.005, 0.049]}}, "fermi_level_below_the_valence_band_top_eV": {"300 K": [-0.19, -0.13, -0.07, -0.01], "600 K": [-0.43, -0.31, -0.19, -0.07], "900 K": [-0.67, -0.49, -0.31, -0.13]}, "conductivity_mass_in_electron_masses": {"300 K": [18, 18, 18, 20], "600 K": [33, 33, 33, 36], "900 K": [49, 49, 50, 54]}, "seebeck_mass_in_electron_masses": {"300 K": [9.3, 9.3, 9.2, 8.3], "600 K": [5.6, 5.6, 5.6, 5.0], "900 K": [4.0, 4.0, 3.9, 3.6]}, "highest_power_factor_over_relaxation_time_1e10_W_per_m_K2_s": {"300 K": 4.8, "600 K": 3.3, "900 K": 2.4}, "doping_at_that_power_factor_per_cm3": {"300 K": 9e+20, "600 K": 1e+21, "900 K": 1e+21}, "seebeck_coefficient_at_that_power_factor_microvolt_per_K": {"300 K": 193, "600 K": 205, "900 K": 212}, "gap_of_these_bands_eV": 3.36}, "ground_state": {"method": "r²SCAN", "program": "dft", "energy_above_hull_meV_per_atom": 127, "magnetic_order": "none"}, "notes_on_the_results": {"notes": ["The holes are so heavy that they may hop rather than move in bands, which the calculation assumes.", "The bands are r²SCAN's, corrected by a fit to HSE06's own levels at 52 k-points. Near the edges the fit misses a point that is left out of it by about 1 meV, on average.", "The bands have a gap of 3.36 eV, against a gap of 1.77 eV in r²SCAN with spin–orbit coupling.", "Within 0.3 eV of their top, the valence bands have maxima at the zone-boundary point k = (0, 1, 0.5) (one valley). Here k is in the reciprocal axes of the conventional cell. Valleys with a barrier of under 15 meV between them count as one.", "The values without an axis are for grains of all orientations side by side. In so low a symmetry the axes are the conductivity's principal ones, which are found anew at each doping and temperature. It can conduct under 5% as well along the third as it does at best, so the coefficient there is of little use.", "The highest power factor is sought among the dopings of 10¹⁷ to 10²¹ per cm³ that give the coefficient the carriers' own sign, and leave the Fermi level within 0.5 eV of the gap. At 600 and 900 K it is still rising at one of those limits."]}, "run_times": {"this_property": ["r²SCAN+SOC single point with band energies, 5 runs (9 atoms, 64 k-points): from 6 s (bands at 14 k-points) to 31 s (bands at 86 k-points) on 16 vCPUs, summing to 67 s.", "Gaussian-process model of a hybrid's correction to the bands, 3 runs: 2 to 3 s each on 4 vCPUs (AMD EPYC), summing to 7 s.", "HSE06+SOC single point with band energies, 2 runs (9 atoms, 36 k-points, light settings): 52 s (bands at 21 k-points) and 83 s (bands at 17 k-points) on 16 vCPUs.", "BoltzTraP2, band interpolation and Boltzmann transport (9 atoms, 12 bands, 176 irreducible k-points): 10 s on 4 vCPUs (AMD EPYC).", "BoltzTraP2, band interpolation and search for valleys (9 atoms, 12 bands, 176 irreducible k-points): 3 s on 4 vCPUs (AMD EPYC).", "Together these used 55 vCPU-minutes."]}}